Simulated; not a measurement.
{"formula": "Sr3P14", "space_group": "P2_1/c", "property": "pair of antisites", "of": {"defect": "P and Sr on each other's sites", "charge": 0}, "method": {"name": "r²SCAN supercell, relaxed in a fixed cell", "program": "dft", "known_error": "It wasn't checked against measurement; in our tests larger cells changed it by up to 0.52 eV, and may change it by more where the two atoms aren't neighbours or leave their sites."}, "notes": ["Only the neutral defect was calculated, though in a crystal with a gap a charged one may cost less.", "An element's sites are numbered in the order in which the structure lists them.", "The remaining notes are on the crystal's structure and ground state.", "The gap in r²SCAN is typically 20 to 30% too narrow, by our tests."], "structure": {"cell": {"a": 6.386, "b": 12.804, "c": 11.782, "beta": 122.72}, "sites": [["Sr", "2a", 0, 0, 0], ["Sr", "4e", 0.1954, 0.1578, 0.3872], ["P", "4e", 0.0273, 0.1472, 0.6461], ["P", "4e", 0.2454, 0.2273, 0.1376], ["P", "4e", 0.2526, 0.0021, 0.684], ["P", "4e", 0.2792, 0.0822, 0.859], ["P", "4e", 0.3796, 0.7079, 0.7287], ["P", "4e", 0.3888, 0.6758, 0.5485], ["P", "4e", 0.4266, 0.5516, 0.8186]], "relaxed_in": "r²SCAN", "starting_structure": "a calculated one from the Materials Project"}, "values": {"energy_to_exchange_two_nearby_atoms_eV": null}, "ground_state": {"method": "r²SCAN", "program": "dft", "energy_above_hull_meV_per_atom": 3, "magnetic_order": "none"}, "notes_on_the_results": {"notes": ["Its energy isn't settled. One Sr lies 8.0 Å away, about as far as the supercell reaches, yet its bond to one P, which is 5.6 Å from the defect, goes from 3.36 to 3.64 Å. So the distortion may be that of the defect and its copies together, and a lone one's may differ. In a supercell of 68 atoms that repeats every 11.8 Å, the calculation gave 2.42 eV for the exchange of P1–Sr2 (3.74 Å). A lone swap's energy in this crystal may be very different, so nothing here counts as a value. A learned potential (PET-OMat) gave DFT its first guess. P2–Sr2 (3.25 Å), P6–Sr1 (3.17 Å) and P7–Sr1 (3.30 Å) don't count, since on relaxing one of the two atoms goes back to its own site."]}, "run_times": {"this_property": ["The learned potential PET-OMat, relaxations of a supercell with an antisite pair, 2 runs (68 atoms): 1.7 min (21 defect positions) and 2.7 min (6 defect positions) on 16 vCPUs (AMD EPYC).", "r²SCAN relaxation in a fixed cell, 32 runs (68 atoms, 4 k-points): from 15 s (7 steps) to 3.1 min (spin-polarised, 22 steps) on 16 vCPUs, summing to 24 min.", "r²SCAN single point, 60 runs: from 7 s (34 atoms, 32 k-points) to 62 s (68 atoms, 4 k-points, spin-polarised) on 16 vCPUs, summing to 29 min.", "r²SCAN single point (34 atoms, 8 k-points): 12 s on 4 vCPUs (AMD EPYC).", "Together these used 16 vCPU-hours.", "Its runs, timed or not, include those on the perfect crystal."]}}